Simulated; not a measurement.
{"formula": "CuPd2F6", "space_group": "P4_2/mnm", "property": "phonon spectrum", "method": {"name": "harmonic phonons by finite displacements in r²SCAN", "program": "Our DFT code for the forces and phonopy 4.13 for the interpolation, with our own scripts for the force constants and sums", "known_error": "In our tests of r²SCAN, 11 of 136 crystals with a measured structure had an imaginary mode, and in 7 crystals whose lowest mode was at 20i to 73i cm⁻¹, VASP's lay within 9 cm⁻¹ of it."}, "notes": ["The force constants are from frozen waves at 6 distinct wavevectors, on a superlattice that is at least 9 Å across.", "The LO–TO splitting is from Born charges and ε∞ found by perturbation theory in our DFT code with PBEsol+U, on the crystal as relaxed in PBEsol+U, with a U of 7 eV on Cu and 3.5 eV on Pd, so the longitudinal modes and the highest frequency are less sure than the rest.", "The optical frequencies at Γ are without the shift of the longitudinal modes.", "The zone's boundary is listed only where a wave doubles the cell.", "The dispersion's lines are in the reciprocal axes of the conventional cell, and run from Γ up to the wave that doubles the primitive cell. A point with * is interpolated, which is least sure for the lowest branches, and can make a real mode imaginary. At ζ = 0 the longitudinal modes have their shift for that direction. On a superlattice under 10 Å across, a low mode with * can be off by half or more, as one was in our test of HfVGe.", "A negative frequency is an imaginary one.", "The remaining notes are on the crystal's structure and ground state.", "r²SCAN can choose the wrong magnetic order, or give one to a crystal that really has none."], "caution": "Some of these results are doubtful; see the notes after them.", "structure": {"cell": {"a": 4.846, "c": 9.968}, "sites": [["Cu", "2a", 0, 0, 0], ["Pd", "4e", 0, 0, 0.3355], ["F", "4f", 0.2801, 0.2801, 0], ["F", "8j", 0.3096, 0.3096, 0.3368]], "relaxed_in": "r²SCAN", "starting_structure": "a calculated one from the Alexandria database"}, "values": {"has_imaginary_modes": true, "most_imaginary_frequency_cm-1": -64, "most_imaginary_at": "Γ", "highest_frequency_cm-1": 501, "optical_frequencies_at_gamma_cm-1": [-64, -64, 39, 75, 75, 94, 94, 119, 125, 132, 154, 160, 160, 161, 161, 171, 181, 181, 182, 187, 196, 196, 199, 199, 202, 203, 220, 230, 230, 280, 280, 298, 298, 300, 320, 330, 331, 338, 355, 391, 396, 396, 401, 401, 423, 423, 424, 430, 447, 461, 468], "highest_longitudinal_frequency_at_gamma_cm-1": 501, "frequencies_at_zone_boundary_cm-1": {"Z": [-63, -63, 40, 40, 49, 49, 75, 75, 91, 91, 106, 106, 150, 150, 151, 151, 159, 159, 160, 160, 190, 190, 194, 194, 201, 201, 202, 202, 218, 218, 231, 231, 275, 275, 300, 300, 323, 323, 328, 328, 371, 371, 396, 396, 401, 401, 409, 409, 423, 423, 442, 442, 468, 468], "M": [-61, -61, 67, 67, 76, 76, 78, 78, 90, 90, 117, 117, 132, 132, 145, 145, 155, 155, 165, 165, 166, 166, 169, 169, 204, 204, 214, 214, 224, 224, 261, 261, 284, 284, 306, 306, 307, 307, 320, 320, 328, 328, 396, 396, 401, 401, 423, 423, 429, 429, 452, 452, 454, 454], "A": [-58, -58, 66, 66, 73, 73, 79, 79, 116, 116, 117, 117, 131, 131, 133, 133, 143, 143, 153, 153, 166, 166, 186, 186, 190, 190, 217, 217, 241, 241, 257, 257, 281, 281, 306, 306, 307, 307, 316, 316, 332, 332, 396, 396, 401, 401, 423, 423, 429, 429, 451, 451, 454, 454], "X": [60, 60, 95, 95, 97, 97, 101, 101, 108, 108, 110, 110, 134, 134, 150, 150, 152, 152, 155, 155, 175, 175, 175, 175, 204, 204, 212, 212, 226, 226, 233, 233, 290, 290, 305, 305, 306, 306, 316, 316, 322, 322, 389, 389, 393, 393, 404, 404, 446, 446, 464, 464, 482, 482], "R": [70, 70, 80, 80, 95, 95, 99, 99, 114, 114, 128, 128, 132, 132, 150, 150, 150, 150, 156, 156, 168, 168, 171, 171, 201, 201, 210, 210, 225, 225, 244, 244, 288, 288, 301, 301, 309, 309, 313, 313, 326, 326, 389, 389, 391, 391, 404, 404, 446, 446, 470, 470, 476, 476]}, "dispersion_cm-1": {"(ζ, 0, 0)": {"ζ = 0": [-64, -64, 0, 0, 0, 39, 75, 75, 94, 94, 119, 125, 132, 154, 160, 160, 161, 164, 171, 181, 181, 182, 187, 196, 199, 199, 202, 203, 207, 220, 230, 231, 280, 280, 298, 299, 300, 320, 330, 331, 338, 355, 391, 396, 396, 401, 410, 423, 424, 430, 447, 461, 468, 501], "ζ = 1/4*": [23, 47, 59, 63, 70, 75, 77, 85, 87, 99, 110, 123, 136, 136, 149, 151, 166, 166, 166, 171, 177, 181, 182, 190, 197, 203, 204, 208, 210, 229, 231, 233, 284, 286, 298, 301, 302, 319, 320, 324, 326, 332, 393, 394, 400, 400, 401, 417, 434, 445, 448, 464, 472, 495], "ζ = 1/2": [60, 60, 95, 95, 97, 97, 101, 101, 108, 108, 110, 110, 134, 134, 150, 150, 152, 152, 155, 155, 175, 175, 175, 175, 204, 204, 212, 212, 226, 226, 233, 233, 290, 290, 305, 305, 306, 306, 316, 316, 322, 322, 389, 389, 393, 393, 404, 404, 446, 446, 464, 464, 482, 482]}, "(ζ, ζ, 0)": {"ζ = 0": [-64, -64, 0, 0, 0, 39, 75, 75, 94, 94, 119, 125, 132, 154, 160, 160, 161, 164, 171, 181, 181, 182, 187, 196, 199, 199, 202, 203, 207, 220, 230, 231, 280, 280, 298, 299, 300, 320, 330, 331, 338, 355, 391, 396, 396, 401, 410, 423, 424, 430, 447, 461, 468, 501], "ζ = 1/4*": [-50, 34, 48, 80, 81, 86, 86, 90, 107, 116, 120, 122, 123, 131, 147, 148, 149, 153, 167, 168, 172, 175, 180, 188, 190, 204, 207, 214, 217, 228, 235, 247, 282, 292, 299, 302, 304, 316, 318, 321, 323, 329, 393, 395, 397, 401, 407, 423, 425, 448, 450, 459, 466, 487], "ζ = 1/2": [-61, -61, 67, 67, 76, 76, 78, 78, 90, 90, 117, 117, 132, 132, 145, 145, 155, 155, 165, 165, 166, 166, 169, 169, 204, 204, 214, 214, 224, 224, 261, 261, 284, 284, 306, 306, 307, 307, 320, 320, 328, 328, 396, 396, 401, 401, 423, 423, 429, 429, 452, 452, 454, 454]}, "(0, 0, ζ)": {"ζ = 0": [-64, -64, 0, 0, 0, 39, 75, 75, 94, 94, 119, 125, 132, 154, 160, 160, 161, 161, 171, 181, 181, 182, 187, 196, 196, 199, 199, 202, 203, 220, 230, 230, 280, 280, 298, 298, 320, 322, 330, 338, 355, 391, 396, 396, 401, 401, 412, 423, 423, 424, 430, 447, 466, 468], "ζ = 1/4*": [-63, -63, 22, 22, 46, 51, 64, 64, 101, 101, 101, 127, 136, 146, 154, 154, 162, 162, 168, 172, 184, 184, 196, 196, 200, 200, 202, 202, 203, 222, 230, 230, 277, 277, 299, 299, 318, 325, 329, 335, 358, 387, 396, 396, 401, 401, 408, 417, 423, 423, 436, 446, 466, 468], "ζ = 1/2": [-63, -63, 40, 40, 49, 49, 75, 75, 91, 91, 106, 106, 150, 150, 151, 151, 159, 159, 160, 160, 190, 190, 194, 194, 201, 201, 202, 202, 218, 218, 231, 231, 275, 275, 300, 300, 323, 323, 328, 328, 371, 371, 396, 396, 401, 401, 409, 409, 423, 423, 442, 442, 468, 468]}}, "density_of_states": {"bin_width_cm-1": 25, "percent_of_modes": [0, 2, 4, 8, 7, 8, 10, 7, 6, 6, 1, 5, 10, 4, 0, 7, 5, 4, 6, 1], "percent_imaginary": 1.4}, "mean_frequency_cm-1": null, "zero_point_energy_meV_per_atom": null, "vibrational_entropy_J_per_K_mol_atoms": null, "isochoric_heat_capacity_J_per_K_mol_atoms": null}, "ground_state": {"method": "r²SCAN", "program": "our DFT code", "energy_above_hull_meV_per_atom": 24, "magnetic_order": "antiferromagnetic"}, "notes_on_the_results": {"notes": ["There are imaginary modes at 4 of the 6 wavevectors that were calculated. The lowest calculated mode is 64i cm⁻¹ at Γ. It has 73% of its kinetic energy on F and 27% on Pd. F moves furthest. So the crystal would distort at 0 K, unless zero-point motion prevents it. Heat can make such a structure stable, which harmonic phonons can't show.", "The sums over the modes don't count as values, since they need every mode to be real. With every imaginary mode, which is 1.4% of all, taken as a real one of the same size, the sums over the zone give a mean frequency of 239 cm⁻¹, a zero-point energy of 44.4 meV per atom, and at 298 K an entropy of 27.5 and a heat capacity of 21.9 J/(K·mol of atoms). The lowest gap in the spectrum runs from 261 to 275 cm⁻¹.", "The forces are those of its calculated antiferromagnetic order at 0 K.", "The remaining notes are on the crystal's structure and ground state.", "Without a U, the gap in r²SCAN of a compound with moments on an open d shell can be several times too narrow."]}, "run_times": {"this_property": ["Our DFT code, r²SCAN single point, 42 runs (spin-polarised): from 23 s (18 atoms, 288 k-points) to 2.9 min (36 atoms, 144 k-points) on 16 vCPUs (AMD EPYC), summing to 79 min.", "Our DFT code, PBEsol+U single point, 5 runs (18 atoms, spin-polarised): from 12 s (32 k-points, light settings) to 26 s (192 k-points) on 4 vCPUs (AMD EPYC), summing to 90 s.", "Our DFT code, PBEsol+U search for the lowest filling of the orbitals, 2 runs (18 atoms, 18 k-points, spin-polarised, light settings): 10 to 82 s each on 4 vCPUs (AMD EPYC).", "Our DFT code, PBEsol+U relaxation (18 atoms, 75 k-points, spin-polarised, 5 steps): 13 s on 16 vCPUs (AMD EPYC).", "Our DFT code, PBEsol+U single point with band energies, 2 runs (18 atoms, 192 k-points, spin-polarised): 16 s (bands at 24 k-points) and 17 s (bands at 66 k-points) on 16 vCPUs (AMD EPYC).", "Our DFT code, PBEsol+U DFPT permittivity and Born charges with their ground state (18 atoms, 64 k-points, further k-points of its own for the field's response, spin-polarised): 1.8 min on 16 vCPUs (AMD EPYC).", "phonopy, phonon spectrum and thermal properties from given force constants (18 atoms): 4 s on 4 vCPUs (AMD EPYC).", "phonopy, phonon density of states from given force constants (18 atoms): 3 s on 4 vCPUs (AMD EPYC).", "phonopy, phonon dispersion from given force constants (18 atoms): 2 s on 4 vCPUs (AMD EPYC).", "Together these used 22 vCPU-hours."]}}